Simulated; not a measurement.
{"formula": "ZnNiTiO4", "space_group": "Imma", "property": "altermagnetism and spin splitting", "method": {"name": "r²SCAN+U (U = 2.4 eV on Ni and 1.4 eV on Ti)", "program": "dft", "known_error": "Its classing of a given order agreed with a second analysis for all 137 antiferromagnets in our tests, so it is as sure as the calculated order and structure."}, "notes": ["The remaining notes are on the crystal's structure and ground state.", "In our tests on oxides of divalent Mn or Ni, the gap in r²SCAN with a U was mostly too narrow, by up to 1.8 eV.", "r²SCAN+U can choose the wrong magnetic order, or give one to a crystal that really has none."], "structure": {"cell": {"a": 5.895, "b": 5.98, "c": 8.424}, "sites": [["Zn", "4e", 0, 0.25, 0.6353], ["Ni", "4c", 0.25, 0.25, 0.25], ["Ti", "4a", 0, 0, 0], ["O", "8h", 0, 0.0142, 0.2296], ["O", "8i", 0.224, 0.25, 0.0005]], "relaxed_in": "r²SCAN+U (U = 2.4 eV on Ni and 1.4 eV on Ti)", "starting_structure": "a calculated one from the Alexandria database"}, "values": {"is_altermagnet": false, "largest_spin_moment_within_a_sphere_μB": 1.68, "best_other_order_less_best_altermagnet_meV_per_magnetic_atom": -11}, "ground_state": {"method": "r²SCAN+U", "program": "dft", "energy_above_hull_meV_per_atom": 18, "magnetic_order": "antiferromagnetic"}, "notes_on_the_results": {"notes": ["In the calculated order, spins are parallel out to 2.95 Å, and opposed in all of the Ni–Ni pairs at 5.17 Å and in none at 5.89 Å. The real crystal's pattern can be another.", "It isn't an altermagnet, since a translation takes one spin's atoms to the other's, which makes the two spins' bands the same at every k-point. Of the orders that were searched, the best altermagnet lies 11 meV per Ni higher. That compares the best order of each sort on the structure and k-points of the search's rougher runs, and so leaves out what each gains by relaxing.", "The remaining notes are on the crystal's structure and ground state.", "The crystal lies 18 meV per atom above another structure of this formula, one built by analogy with a form of ZnNiGeO₄, in space group P4_122."]}}